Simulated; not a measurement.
{"formula": "InZrF5", "space_group": "P2_1/c", "property": "spin–orbit splittings at the band edges", "method": {"name": "r²SCAN with spin–orbit coupling", "program": "dft", "known_error": "In our tests on 11 semiconductors with no atom heavier than tellurium, r²SCAN's split-off energies were typically 5% under the measured ones (in Carrier and Wei, arXiv:cond-mat/0403409), while its gaps are usually too narrow, and its spin splittings have had only one test against measurement (Sakano et al., arXiv:1205.3005)."}, "notes": ["The bands, and so the gap, were made self-consistent with spin–orbit coupling, with no atom moved.", "The crystal has an inversion, which with time reversal keeps every level twofold, so no band's spins are split.", "Coordinates of k are in the reciprocal axes of the conventional cell.", "The remaining notes are on the crystal's structure and ground state.", "The gap of a halide in r²SCAN is typically 25 to 35% too narrow, by our tests."], "structure": {"cell": {"a": 7.361, "b": 7.972, "c": 7.894, "beta": 113.61}, "sites": [["In", "4e", 0.0185, 0.0951, 0.3006], ["Zr", "4e", 0.4871, 0.663, 0.662], ["F", "4e", 0.195, 0.7104, 0.5963], ["F", "4e", 0.226, 0.2178, 0.6793], ["F", "4e", 0.324, 0.0086, 0.9395], ["F", "4e", 0.477, 0.7128, 0.929], ["F", "4e", 0.485, 0.5627, 0.2051]], "relaxed_in": "r²SCAN", "starting_structure": "a guess, made by putting other elements into another crystal's structure, and relaxing or resizing it with learned potentials"}, "values": {"r²SCAN_gap_without_the_coupling_eV": 3.61, "r²SCAN_gap_with_the_coupling_eV": 3.59, "valence_top_at": "near k = (0.46, 0.25, −0.04)", "conduction_bottom_at": "near k = (0.06, 0, −0.23)", "valence_spin_splitting_meV": 0, "valence_spin_splitting_coefficient_α_eV_Å": 0, "conduction_spin_splitting_meV": 0, "conduction_spin_splitting_coefficient_α_eV_Å": 0}, "ground_state": {"method": "r²SCAN", "program": "dft", "energy_above_hull_meV_per_atom": 6, "magnetic_order": "none"}, "notes_on_the_results": {"notes": ["Without the coupling, neither edge is a threefold level that lies clear of the other bands, so no split-off energy is given."]}, "run_times": {"this_property": ["r²SCAN+SOC single point with band energies (28 atoms, 3×3×3 k-mesh, with a search for the band edges over many further k-points): 29 s on 16 vCPUs (AMD EPYC)."]}}